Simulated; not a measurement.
{"formula": "La3Ni4Sn2", "space_group": "C2/m", "property": "optical response and colour of a metal", "method": {"name": "r²SCAN", "program": "dft", "known_error": "In our tests on 21 metals, its reflectance near 633 nm missed the measured one by 4 percentage points in the median, but by 19 to 28 in copper, TiN and AuAl₂, and in an earlier test by 38 in VN."}, "notes": ["The spectrum is that of independent particles, without local fields or spin–orbit coupling. The free electrons' damping isn't calculated, but taken as 0.1 eV. The transitions between bands are smeared by 0.1 eV, and their lifetimes, which would smooth peaks and dips, are left out.", "A reflectance is a flat surface's at normal incidence, and the colour is that of its mirror reflection in daylight. They and ε are means over polarisations. The film is free-standing and has that mean ε, and the sunlight is AM1.5G. The sphere is far smaller than the wavelength, and a value for a range is a mean over photon energy.", "r²SCAN misplaces the f levels of La, so the transitions from or to them are unreliable.", "The lowest plasmon is taken as the first energy at which ε₁ rises through zero with an ε₂ under 2, or under 5 if that zero is sharp. The strongest peak of energy loss can lie far higher. Over 8 eV ε₁ often grazes zero, so the plasmon can be many eV wide, and another zero could have counted. Its energy hasn't been tested against measurement."], "values": {"unscreened_plasma_energy_of_free_electrons_eV": 2.56, "least_unscreened_plasma_energy_over_polarisations_eV": 1.9, "polarisation_of_plasmon_and_onset": "in the direction in which the crystal conducts best", "lowest_plasmon_eV": 12.47, "interband_onset_eV": null, "reflectance_percent": {"450 nm": 48, "550 nm": 51, "633 nm": 55, "650 nm": 55}, "permittivity_at_633_nm": {"ε1": 0.0, "ε2": 21}, "interband_ε2": {"0.5 eV": 61, "0.75 eV": 42, "1 eV": 31, "1.25 eV": 22, "1.5 eV": 23, "2 eV": 20, "3 eV": 13, "5 eV": 7.6}, "plasmonic_quality_−ε1/ε2_at_633_nm": 0.0, "colour_CIELAB": {"L*": 77, "a*": 2, "b*": 4, "C*": 4}, "sunlight_absorbed_by_an_opaque_piece_percent": 45, "daylight_through_a_10_nm_film_percent": 26, "width_of_hyperbolic_range_eV": 0.0, "absorption_of_a_small_sphere_in_water_um2_per_um3": {"400 to 700 nm": 17, "700 to 1350 nm": 5.5}, "mean_interband_ε2_from_800_to_2500_nm": 33}, "structure": {"cell": {"a": 10.378, "b": 4.415, "c": 8.496, "beta": 96.4}, "sites": [["La", "2a", 0, 0, 0], ["La", "4i", 0.3696, 0, 0.6202], ["Ni", "4i", 0.0753, 0, 0.6242], ["Ni", "4i", 0.2486, 0, 0.9185], ["Sn", "4i", 0.3307, 0, 0.2158]], "relaxed_in": "r²SCAN", "starting_structure": "a calculated one from the Alexandria database"}, "ground_state": {"method": "r²SCAN", "program": "dft", "energy_above_hull_meV_per_atom": 60, "magnetic_order": "none"}, "notes_on_the_results": {"notes": ["The free electrons' plasma energy is 2.56 eV (3.3 along b, 2.3 at 33° from a and 1.9 at 27° from c). The plasmon is given for light polarised in the direction in which the crystal conducts best. That polarisation's ε₁ first rises through zero at 2.47 eV, but with an ε₂ of 12 that is too damped to count as a plasmon. The lowest zero that is sharp, or has little loss, is the plasmon at 12.47 eV.", "For light polarised in the direction in which the crystal conducts best, the ε₂ of the transitions between bands is already over 1 at 0.3 eV, the lowest energy that is looked at, so no onset is given. A clear window, in which it stays under 1 just above the plasmon, is looked for only where the plasmon lies under 5 eV.", "At 633 nm, by axis, ε is −2.5 + 17i along b, −1.7 + 19i at 18° from c and 4.2 + 28i at 12° from a. Depending on the polarisation, the reflectance runs from 54 to 57%, a contrast of 3 points.", "The absorption of a small sphere of it in water has no strong, clear peak between 0.5 and 5 eV, but rises to 68 μm² per μm³ by 5 eV. The sphere's plasmon needs ε₁ near −3.5 and a small ε₂.", "From 0.3 eV, the lowest energy that is looked at, to 2.05 eV, ε₁ is negative for one polarisation and positive for another, and that is the widest of several such stretches. But to count as hyperbolic it has to be larger in size than ε₂ in both, and no such range is 0.05 eV wide. Within that stretch it comes nearest at 0.72 eV, where ε is −20 + 42i along b and 15 + 38i at 31° from a."]}, "run_times": {"this_property": ["r²SCAN single point with independent-particle optics (9 atoms, 300 k-points, 180 bands, k·p interpolation between the k-points): 3.5 min on 4 vCPUs (AMD EPYC)."]}}